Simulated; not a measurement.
{"series": "A molecule breaks one of a surface atom's bonds (the etchant: HF; the proton's relay: H₂O; the surface: α-cristobalite SiO₂(101) with 4.9 single silanols per nm²; the site: 1; the atom's end groups: F; the atom's bonds to the solid: 3; the kind of bond: one to the solid)", "what_changes": "the atom's replaced neighbours, and where an atom has unlike bonds the one that breaks", "about": "These values are gathered from the members' own records, and the series may have further members that aren't given here. A pair of members is compared in the methods that have both. The methods disagree on it if two put it in opposite orders, each by more than any stated margin, and it's otherwise too close to tell if one is within that margin. Signs are counted likewise. A percentage is null where the mean size is within the margin. Agreement between methods doesn't show that they're right.", "quantities": [{"quantity": "the barrier from the lowest earlier minimum on the surface to the saddle, in eV", "methods_and_checks": ["Plane-wave PAW DFT on slabs in VASP 6.6.1, with no zero-point terms. A learned potential proposed the structures, r²SCAN+rVV10 converged them, and any other method is a single point on those. Where 17 saddles from the same search were set against experiments, mostly for small molecules on silicon and metals, r²SCAN+rVV10's energy from the gas was off by 0.38 eV on average (70% of their mean size), and too low in 16. Against seven measured activation energies of eliminations from silanes, halodisilanes and germanes in the gas, r²SCAN+rVV10 with zero-point terms was off by 0.18 eV on average (8%), and missed our mark on the changes between like reactions (0.28 eV off, or about 100% of their mean size). On those molecules ωB97M-V (7%) and CCSD(T) (5%) met our marks. The highest step of one atom's removal didn't predict the measured activation energies of eight whole etches of Si and SiO₂, and missed our mark. Three of those, all by halogens or their atoms, had a stage for which no path to a stable product was found, and the other five were off by 0.8 eV on average (about 80%). These checks, and any counts of repeated searches, are from calculations in our DFT code, another code. The quickest 26 of 28 steps that were searched afresh in both codes had the same sort of outcome, though in one a search found only a part of the path. Their r²SCAN+rVV10 barriers and other energies differed by a mean 0.018 eV (under 2%), and by at most 0.05 eV but for two reaction energies (0.13 and 0.28 eV), whose searches probably found different products. The other 2 weren't compared. RPBE has no dispersion term, so can put a state that dispersion binds, as it does a large adsorbed molecule, far too high. The methods' agreement is therefore also counted without it. A value “on a cluster” is a hybrid's on the slab, corrected to the named method on a cluster that is cut from it, and so isn't independent of that hybrid's."], "members": [{"member": "1 CH₂, bond to *O (a back bond)", "r²SCAN+rVV10": 1.32, "CCSD(T) on a cluster": 1.59, "HSE06-D3(BJ)": 1.54, "rev-vdW-DF2": 1.34, "RPBE": 1.87, "ωB97M-V on a cluster": 1.46}, {"member": "1 NH, bond to *O (a back bond)", "r²SCAN+rVV10": 1.25, "CCSD(T) on a cluster": 1.42, "HSE06-D3(BJ)": 1.38, "rev-vdW-DF2": 1.25, "RPBE": 1.65, "ωB97M-V on a cluster": 1.35}, {"member": "1 S, bond to *S (a back bond)", "r²SCAN+rVV10": 0.9, "CCSD(T) on a cluster": 1.27, "HSE06-D3(BJ)": 1.1, "rev-vdW-DF2": 0.99, "RPBE": 1.31, "ωB97M-V on a cluster": 1.15}, {"member": "2 CH₂, bond to *O (a back bond)", "note": "Only a later part of the step has a saddle."}, {"member": "2 NH, bond to *O (a back bond)", "note": "Its own record lists a doubt.", "r²SCAN+rVV10": 1.86, "CCSD(T) on a cluster": 1.99, "HSE06-D3(BJ)": 1.99, "rev-vdW-DF2": 1.9, "RPBE": 2.36, "ωB97M-V on a cluster": 1.94}], "agreement": {"margin": 0.03, "all methods but CCSD(T) on a cluster and RPBE and ωB97M-V on a cluster": {"on_each_member's_sign": {"agree": 4, "disagree": 0}, "on_each_pair's_order": {"agree": 6, "disagree": 0}}, "all methods": {"on_each_member's_sign": {"agree": 4, "disagree": 0}, "on_each_pair's_order": {"agree": 6, "disagree": 0}}, "HSE06-D3(BJ) against r²SCAN+rVV10": {"on_each_member's_sign": {"agree": 4, "disagree": 0}, "on_each_pair's_order": {"agree": 6, "disagree": 0}, "mean_difference": 0.17, "mean_absolute_difference_as_percent_of_the_mean_size": 12.8, "mean_absolute_difference_in_changes_between_members_as_percent_of_their_mean_size": 11.5}, "rev-vdW-DF2 against r²SCAN+rVV10": {"on_each_member's_sign": {"agree": 4, "disagree": 0}, "on_each_pair's_order": {"agree": 6, "disagree": 0}, "mean_difference": 0.0375, "mean_absolute_difference_as_percent_of_the_mean_size": 2.8, "mean_absolute_difference_in_changes_between_members_as_percent_of_their_mean_size": 9.8}, "CCSD(T) on a cluster against r²SCAN+rVV10": {"on_each_member's_sign": {"agree": 4, "disagree": 0}, "on_each_pair's_order": {"agree": 6, "disagree": 0}, "mean_difference": 0.235, "mean_absolute_difference_as_percent_of_the_mean_size": 17.6, "mean_absolute_difference_in_changes_between_members_as_percent_of_their_mean_size": 27.8}, "RPBE against r²SCAN+rVV10": {"on_each_member's_sign": {"agree": 4, "disagree": 0}, "on_each_pair's_order": {"agree": 6, "disagree": 0}, "mean_difference": 0.465, "mean_absolute_difference_as_percent_of_the_mean_size": 34.9, "mean_absolute_difference_in_changes_between_members_as_percent_of_their_mean_size": 18.3}, "ωB97M-V on a cluster against r²SCAN+rVV10": {"on_each_member's_sign": {"agree": 4, "disagree": 0}, "on_each_pair's_order": {"agree": 6, "disagree": 0}, "mean_difference": 0.142, "mean_absolute_difference_as_percent_of_the_mean_size": 10.7, "mean_absolute_difference_in_changes_between_members_as_percent_of_their_mean_size": 18.6}}}, {"quantity": "the largest rise on the whole way from the reactants to the products, any desorption included, in eV", "methods_and_checks": ["Plane-wave PAW DFT on slabs in VASP 6.6.1, with no zero-point terms. A learned potential proposed the structures, r²SCAN+rVV10 converged them, and any other method is a single point on those. Where 17 saddles from the same search were set against experiments, mostly for small molecules on silicon and metals, r²SCAN+rVV10's energy from the gas was off by 0.38 eV on average (70% of their mean size), and too low in 16. Against seven measured activation energies of eliminations from silanes, halodisilanes and germanes in the gas, r²SCAN+rVV10 with zero-point terms was off by 0.18 eV on average (8%), and missed our mark on the changes between like reactions (0.28 eV off, or about 100% of their mean size). On those molecules ωB97M-V (7%) and CCSD(T) (5%) met our marks. The highest step of one atom's removal didn't predict the measured activation energies of eight whole etches of Si and SiO₂, and missed our mark. Three of those, all by halogens or their atoms, had a stage for which no path to a stable product was found, and the other five were off by 0.8 eV on average (about 80%). These checks, and any counts of repeated searches, are from calculations in our DFT code, another code. The quickest 26 of 28 steps that were searched afresh in both codes had the same sort of outcome, though in one a search found only a part of the path. Their r²SCAN+rVV10 barriers and other energies differed by a mean 0.018 eV (under 2%), and by at most 0.05 eV but for two reaction energies (0.13 and 0.28 eV), whose searches probably found different products. The other 2 weren't compared. RPBE has no dispersion term, so can put a state that dispersion binds, as it does a large adsorbed molecule, far too high. The methods' agreement is therefore also counted without it. A value “on a cluster” is a hybrid's on the slab, corrected to the named method on a cluster that is cut from it, and so isn't independent of that hybrid's."], "members": [{"member": "1 CH₂, bond to *O (a back bond)", "note": "It includes the relay's own desorption. In r²SCAN+rVV10 its surface after the step lies 0.56 eV above the lowest product found, so a better way to the gas may need up to that much less.", "r²SCAN+rVV10": 1.44, "CCSD(T) on a cluster": 1.59, "HSE06-D3(BJ)": 1.54, "rev-vdW-DF2": 1.47, "RPBE": 1.87, "ωB97M-V on a cluster": 1.46}, {"member": "1 NH, bond to *O (a back bond)", "note": "It includes the relay's own desorption. In r²SCAN+rVV10 its surface after the step lies 0.57 eV above the lowest product found, so a better way to the gas may need up to that much less.", "r²SCAN+rVV10": 1.51, "CCSD(T) on a cluster": 1.44, "HSE06-D3(BJ)": 1.55, "rev-vdW-DF2": 1.51, "RPBE": 1.65, "ωB97M-V on a cluster": 1.46}, {"member": "1 S, bond to *S (a back bond)", "note": "It includes the relay's own desorption.", "r²SCAN+rVV10": 1.23, "CCSD(T) on a cluster": 1.27, "HSE06-D3(BJ)": 1.29, "rev-vdW-DF2": 1.35, "RPBE": 1.31, "ωB97M-V on a cluster": 1.17}, {"member": "2 CH₂, bond to *O (a back bond)", "note": "Only a later part of the step has a saddle."}, {"member": "2 NH, bond to *O (a back bond)", "note": "Its own record lists a doubt.", "r²SCAN+rVV10": 1.86, "CCSD(T) on a cluster": 1.99, "HSE06-D3(BJ)": 1.99, "rev-vdW-DF2": 1.9, "RPBE": 2.36, "ωB97M-V on a cluster": 1.94}], "agreement": {"margin": 0.03, "all methods but CCSD(T) on a cluster and RPBE and ωB97M-V on a cluster": {"on_each_member's_sign": {"agree": 4, "disagree": 0}, "on_each_pair's_order": {"agree": 5, "disagree": 0, "too_close_to_tell": 1}}, "all methods": {"on_each_member's_sign": {"agree": 4, "disagree": 0}, "on_each_pair's_order": {"agree": 5, "disagree": 1}}, "HSE06-D3(BJ) against r²SCAN+rVV10": {"on_each_member's_sign": {"agree": 4, "disagree": 0}, "on_each_pair's_order": {"agree": 5, "disagree": 0, "too_close_to_tell": 1}, "mean_difference": 0.0825, "mean_absolute_difference_as_percent_of_the_mean_size": 5.5, "mean_absolute_difference_in_changes_between_members_as_percent_of_their_mean_size": 15.8}, "rev-vdW-DF2 against r²SCAN+rVV10": {"on_each_member's_sign": {"agree": 4, "disagree": 0}, "on_each_pair's_order": {"agree": 6, "disagree": 0}, "mean_difference": 0.0475, "mean_absolute_difference_as_percent_of_the_mean_size": 3.1, "mean_absolute_difference_in_changes_between_members_as_percent_of_their_mean_size": 18.9}, "CCSD(T) on a cluster against r²SCAN+rVV10": {"on_each_member's_sign": {"agree": 4, "disagree": 0}, "on_each_pair's_order": {"agree": 5, "disagree": 1}, "mean_difference": 0.0625, "mean_absolute_difference_as_percent_of_the_mean_size": 6.5, "mean_absolute_difference_in_changes_between_members_as_percent_of_their_mean_size": 38.3}, "RPBE against r²SCAN+rVV10": {"on_each_member's_sign": {"agree": 4, "disagree": 0}, "on_each_pair's_order": {"agree": 5, "disagree": 1}, "mean_difference": 0.287, "mean_absolute_difference_as_percent_of_the_mean_size": 19.0, "mean_absolute_difference_in_changes_between_members_as_percent_of_their_mean_size": 79.1}, "ωB97M-V on a cluster against r²SCAN+rVV10": {"on_each_member's_sign": {"agree": 4, "disagree": 0}, "on_each_pair's_order": {"agree": 5, "disagree": 0, "too_close_to_tell": 1}, "mean_difference": -0.0025, "mean_absolute_difference_as_percent_of_the_mean_size": 3.5, "mean_absolute_difference_in_changes_between_members_as_percent_of_their_mean_size": 25.0}}}, {"quantity": "the saddle's energy from the gas, in eV", "methods_and_checks": ["Plane-wave PAW DFT on slabs in VASP 6.6.1, with no zero-point terms. A learned potential proposed the structures, r²SCAN+rVV10 converged them, and any other method is a single point on those. Where 17 saddles from the same search were set against experiments, mostly for small molecules on silicon and metals, r²SCAN+rVV10's energy from the gas was off by 0.38 eV on average (70% of their mean size), and too low in 16. Against seven measured activation energies of eliminations from silanes, halodisilanes and germanes in the gas, r²SCAN+rVV10 with zero-point terms was off by 0.18 eV on average (8%), and missed our mark on the changes between like reactions (0.28 eV off, or about 100% of their mean size). On those molecules ωB97M-V (7%) and CCSD(T) (5%) met our marks. The highest step of one atom's removal didn't predict the measured activation energies of eight whole etches of Si and SiO₂, and missed our mark. Three of those, all by halogens or their atoms, had a stage for which no path to a stable product was found, and the other five were off by 0.8 eV on average (about 80%). These checks, and any counts of repeated searches, are from calculations in our DFT code, another code. The quickest 26 of 28 steps that were searched afresh in both codes had the same sort of outcome, though in one a search found only a part of the path. Their r²SCAN+rVV10 barriers and other energies differed by a mean 0.018 eV (under 2%), and by at most 0.05 eV but for two reaction energies (0.13 and 0.28 eV), whose searches probably found different products. The other 2 weren't compared. RPBE has no dispersion term, so can put a state that dispersion binds, as it does a large adsorbed molecule, far too high. The methods' agreement is therefore also counted without it. A value “on a cluster” is a hybrid's on the slab, corrected to the named method on a cluster that is cut from it, and so isn't independent of that hybrid's."], "members": [{"member": "1 CH₂, bond to *O (a back bond)", "r²SCAN+rVV10": 0.01, "CCSD(T) on a cluster": 0.41, "HSE06-D3(BJ)": 0.29, "rev-vdW-DF2": 0.13, "RPBE": 1.08, "ωB97M-V on a cluster": 0.25}, {"member": "1 NH, bond to *O (a back bond)", "r²SCAN+rVV10": -0.11, "CCSD(T) on a cluster": 0.26, "HSE06-D3(BJ)": 0.1, "rev-vdW-DF2": -0.01, "RPBE": 0.89, "ωB97M-V on a cluster": 0.12}, {"member": "1 S, bond to *S (a back bond)", "r²SCAN+rVV10": -0.46, "CCSD(T) on a cluster": 0.05, "HSE06-D3(BJ)": -0.15, "rev-vdW-DF2": -0.26, "RPBE": 0.67, "ωB97M-V on a cluster": -0.1}, {"member": "2 CH₂, bond to *O (a back bond)", "note": "Only a later part of the step has a saddle."}, {"member": "2 NH, bond to *O (a back bond)", "note": "Its own record lists a doubt.", "CCSD(T) on a cluster": 0.89, "HSE06-D3(BJ)": 0.77, "rev-vdW-DF2": 0.65, "RPBE": 1.67, "ωB97M-V on a cluster": 0.76}]}, {"quantity": "the adsorption energy, in eV", "methods_and_checks": ["Plane-wave PAW DFT on slabs in VASP 6.6.1, with no zero-point terms. A learned potential proposed the structures, r²SCAN+rVV10 converged them, and any other method is a single point on those. Where 17 saddles from the same search were set against experiments, mostly for small molecules on silicon and metals, r²SCAN+rVV10's energy from the gas was off by 0.38 eV on average (70% of their mean size), and too low in 16. Against seven measured activation energies of eliminations from silanes, halodisilanes and germanes in the gas, r²SCAN+rVV10 with zero-point terms was off by 0.18 eV on average (8%), and missed our mark on the changes between like reactions (0.28 eV off, or about 100% of their mean size). On those molecules ωB97M-V (7%) and CCSD(T) (5%) met our marks. The highest step of one atom's removal didn't predict the measured activation energies of eight whole etches of Si and SiO₂, and missed our mark. Three of those, all by halogens or their atoms, had a stage for which no path to a stable product was found, and the other five were off by 0.8 eV on average (about 80%). These checks, and any counts of repeated searches, are from calculations in our DFT code, another code. The quickest 26 of 28 steps that were searched afresh in both codes had the same sort of outcome, though in one a search found only a part of the path. Their r²SCAN+rVV10 barriers and other energies differed by a mean 0.018 eV (under 2%), and by at most 0.05 eV but for two reaction energies (0.13 and 0.28 eV), whose searches probably found different products. The other 2 weren't compared. RPBE has no dispersion term, so can put a state that dispersion binds, as it does a large adsorbed molecule, far too high. The methods' agreement is therefore also counted without it. A value “on a cluster” is a hybrid's on the slab, corrected to the named method on a cluster that is cut from it, and so isn't independent of that hybrid's."], "members": [{"member": "1 CH₂, bond to *O (a back bond)", "r²SCAN+rVV10": -1.31, "CCSD(T) on a cluster": -1.18, "HSE06-D3(BJ)": -1.26, "rev-vdW-DF2": -1.21, "RPBE": -0.79, "ωB97M-V on a cluster": -1.22}, {"member": "1 NH, bond to *O (a back bond)", "r²SCAN+rVV10": -1.37, "CCSD(T) on a cluster": -1.16, "HSE06-D3(BJ)": -1.28, "rev-vdW-DF2": -1.26, "RPBE": -0.77, "ωB97M-V on a cluster": -1.23}, {"member": "1 S, bond to *S (a back bond)", "r²SCAN+rVV10": -1.36, "CCSD(T) on a cluster": -1.23, "HSE06-D3(BJ)": -1.25, "rev-vdW-DF2": -1.25, "RPBE": -0.64, "ωB97M-V on a cluster": -1.25}, {"member": "2 CH₂, bond to *O (a back bond)", "note": "Its own record lists a doubt. Its path starts with one bond already parted, for which no saddle was located.", "r²SCAN+rVV10": -1.4, "CCSD(T) on a cluster": -1.21, "HSE06-D3(BJ)": -1.32, "rev-vdW-DF2": -1.32, "RPBE": -0.8, "ωB97M-V on a cluster": -1.26}, {"member": "2 NH, bond to *O (a back bond)", "note": "Its own record lists a doubt.", "r²SCAN+rVV10": -1.35, "CCSD(T) on a cluster": -1.1, "HSE06-D3(BJ)": -1.23, "rev-vdW-DF2": -1.24, "RPBE": -0.69, "ωB97M-V on a cluster": -1.17}], "agreement": {"margin": 0.03, "all methods but CCSD(T) on a cluster and RPBE and ωB97M-V on a cluster": {"on_each_member's_sign": {"agree": 5, "disagree": 0}, "on_each_pair's_order": {"agree": 3, "disagree": 0, "too_close_to_tell": 7}}, "all methods": {"on_each_member's_sign": {"agree": 5, "disagree": 0}, "on_each_pair's_order": {"agree": 1, "disagree": 4, "too_close_to_tell": 5}}, "HSE06-D3(BJ) against r²SCAN+rVV10": {"on_each_member's_sign": {"agree": 5, "disagree": 0}, "on_each_pair's_order": {"agree": 3, "disagree": 0, "too_close_to_tell": 7}, "mean_difference": 0.09, "mean_absolute_difference_as_percent_of_the_mean_size": 6.6, "mean_absolute_difference_in_changes_between_members_as_percent_of_their_mean_size": 85.0}, "rev-vdW-DF2 against r²SCAN+rVV10": {"on_each_member's_sign": {"agree": 5, "disagree": 0}, "on_each_pair's_order": {"agree": 5, "disagree": 0, "too_close_to_tell": 5}, "mean_difference": 0.102, "mean_absolute_difference_as_percent_of_the_mean_size": 7.5, "mean_absolute_difference_in_changes_between_members_as_percent_of_their_mean_size": 35.0}, "CCSD(T) on a cluster against r²SCAN+rVV10": {"on_each_member's_sign": {"agree": 5, "disagree": 0}, "on_each_pair's_order": {"agree": 2, "disagree": 1, "too_close_to_tell": 7}, "mean_difference": 0.182, "mean_absolute_difference_as_percent_of_the_mean_size": 13.4, "mean_absolute_difference_in_changes_between_members_as_percent_of_their_mean_size": 160.0}, "RPBE against r²SCAN+rVV10": {"on_each_member's_sign": {"agree": 5, "disagree": 0}, "on_each_pair's_order": {"agree": 2, "disagree": 2, "too_close_to_tell": 6}, "mean_difference": 0.62, "mean_absolute_difference_as_percent_of_the_mean_size": 45.7, "mean_absolute_difference_in_changes_between_members_as_percent_of_their_mean_size": 230.0}, "ωB97M-V on a cluster against r²SCAN+rVV10": {"on_each_member's_sign": {"agree": 5, "disagree": 0}, "on_each_pair's_order": {"agree": 2, "disagree": 1, "too_close_to_tell": 7}, "mean_difference": 0.132, "mean_absolute_difference_as_percent_of_the_mean_size": 9.7, "mean_absolute_difference_in_changes_between_members_as_percent_of_their_mean_size": 105.0}}}, {"quantity": "the reaction energy, in eV", "methods_and_checks": ["Plane-wave PAW DFT on slabs in VASP 6.6.1, with no zero-point terms. A learned potential proposed the structures, r²SCAN+rVV10 converged them, and any other method is a single point on those. Where 17 saddles from the same search were set against experiments, mostly for small molecules on silicon and metals, r²SCAN+rVV10's energy from the gas was off by 0.38 eV on average (70% of their mean size), and too low in 16. Against seven measured activation energies of eliminations from silanes, halodisilanes and germanes in the gas, r²SCAN+rVV10 with zero-point terms was off by 0.18 eV on average (8%), and missed our mark on the changes between like reactions (0.28 eV off, or about 100% of their mean size). On those molecules ωB97M-V (7%) and CCSD(T) (5%) met our marks. The highest step of one atom's removal didn't predict the measured activation energies of eight whole etches of Si and SiO₂, and missed our mark. Three of those, all by halogens or their atoms, had a stage for which no path to a stable product was found, and the other five were off by 0.8 eV on average (about 80%). These checks, and any counts of repeated searches, are from calculations in our DFT code, another code. The quickest 26 of 28 steps that were searched afresh in both codes had the same sort of outcome, though in one a search found only a part of the path. Their r²SCAN+rVV10 barriers and other energies differed by a mean 0.018 eV (under 2%), and by at most 0.05 eV but for two reaction energies (0.13 and 0.28 eV), whose searches probably found different products. The other 2 weren't compared. RPBE has no dispersion term, so can put a state that dispersion binds, as it does a large adsorbed molecule, far too high. The methods' agreement is therefore also counted without it. A value “on a cluster” is a hybrid's on the slab, corrected to the named method on a cluster that is cut from it, and so isn't independent of that hybrid's."], "members": [{"member": "1 CH₂, bond to *O (a back bond)", "note": "It's to the lowest product found, which is at another bond or site than the path. The path's own is +0.13 eV in r²SCAN+rVV10.", "r²SCAN+rVV10": -0.43, "HSE06-D3(BJ)": -0.29, "rev-vdW-DF2": -0.33, "RPBE": -0.04}, {"member": "1 NH, bond to *O (a back bond)", "note": "It's to the lowest product found, which is at another bond or site than the path. The path's own is +0.15 eV in r²SCAN+rVV10.", "r²SCAN+rVV10": -0.42, "HSE06-D3(BJ)": -0.28, "rev-vdW-DF2": -0.33, "RPBE": -0.05}, {"member": "1 S, bond to *S (a back bond)", "note": "It's to the lowest product found. The path's own is -0.14 eV in r²SCAN+rVV10.", "r²SCAN+rVV10": -0.22, "HSE06-D3(BJ)": -0.05, "rev-vdW-DF2": 0.02, "RPBE": 0.56}, {"member": "2 CH₂, bond to *O (a back bond)", "note": "Its own record lists a doubt. It's to the lowest product found. The path's own is -0.02 eV in r²SCAN+rVV10.", "r²SCAN+rVV10": -0.18, "HSE06-D3(BJ)": -0.04, "rev-vdW-DF2": -0.12, "RPBE": 0.22}, {"member": "2 NH, bond to *O (a back bond)", "note": "Its own record lists a doubt. It's to the lowest product found. The path's own is -0.12 eV in r²SCAN+rVV10.", "r²SCAN+rVV10": -0.24, "HSE06-D3(BJ)": -0.1, "rev-vdW-DF2": -0.17, "RPBE": 0.09}], "agreement": {"margin": 0.03, "all methods but RPBE": {"on_each_member's_sign": {"agree": 4, "disagree": 0, "too_close_to_tell": 1}, "on_each_pair's_order": {"agree": 7, "disagree": 1, "too_close_to_tell": 2}}, "all methods": {"on_each_member's_sign": {"agree": 2, "disagree": 3}, "on_each_pair's_order": {"agree": 7, "disagree": 1, "too_close_to_tell": 2}}, "HSE06-D3(BJ) against r²SCAN+rVV10": {"on_each_member's_sign": {"agree": 5, "disagree": 0}, "on_each_pair's_order": {"agree": 7, "disagree": 0, "too_close_to_tell": 3}, "mean_difference": 0.146, "mean_absolute_difference_as_percent_of_the_mean_size": 49.0, "mean_absolute_difference_in_changes_between_members_as_percent_of_their_mean_size": 8.6}, "rev-vdW-DF2 against r²SCAN+rVV10": {"on_each_member's_sign": {"agree": 4, "disagree": 0, "too_close_to_tell": 1}, "on_each_pair's_order": {"agree": 7, "disagree": 1, "too_close_to_tell": 2}, "mean_difference": 0.112, "mean_absolute_difference_as_percent_of_the_mean_size": 37.6, "mean_absolute_difference_in_changes_between_members_as_percent_of_their_mean_size": 55.7}, "RPBE against r²SCAN+rVV10": {"on_each_member's_sign": {"agree": 2, "disagree": 3}, "on_each_pair's_order": {"agree": 7, "disagree": 1, "too_close_to_tell": 2}, "mean_difference": 0.454, "mean_absolute_difference_as_percent_of_the_mean_size": 152.3, "mean_absolute_difference_in_changes_between_members_as_percent_of_their_mean_size": 132.9}}}]}